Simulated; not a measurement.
{"material": "amorphous SiO₂/largely crystalline HfO₂ with an oxide layer of 75% Rb and 25% Ga", "family": "dipole layers between amorphous silica and largely crystalline hafnia", "design": {"dopant": "Ga", "codopant": "Rb", "share": 75}, "added_cations_1e14_per_cm2": {"Ga": 1.81, "Rb": 5.44}, "method": "Learned potentials made this structure. NEP89 quenched the two films, and PET-MAD relaxed them, and then, with every mass set to 25 u, melted the middle of the stack at 5000 K, held it at 3200 K for 4.5 ps, cooled it to 1400 K in 9 ps and then to 100 K, and relaxed it. r²SCAN at 500 eV (PAW, Γ point, dipole correction) then relaxed it for up to 12 steps, towards 0.12 eV/Å. Atoms tagged 0 stayed where the potentials put them, and those tagged 2 moved as one body. The undoped stacks' and crystalline oxides' values were calculated beforehand in the DFT code, with the same PAW files. A threshold shift is the vacuum step of a blank, which is the same stack with a layer of HfO₂, less this stack's.", "check_against_measurements": "This method missed its check: for six elements, differences between mean shifts were 0.32 V off, where 0.25 was allowed and predicting no change gives 0.44. That supports a large change's direction, and not its size. The other quantities are unchecked. No measured shift was compared for Ga. No measured shift was compared for Rb.", "limits": "There is no silicon channel, gate metal or fixed charge, and the layer was put at the interface by hand. The potentials have no explicit long-range electrostatics. PET-MAD's energies favour large dipoles more than r²SCAN's do, so it probably exaggerates differences between layers. The slab's free faces can set its gap. The melt's height is fixed by an assumed volume for each oxide, which the added thickness mostly repeats.", "note": "This is one small glass. Its step scatters from glass to glass by 0.6 to 1.2 V, depending on the layer, so only the mean of many is a prediction. A state's shares are as the DFT code divides it among the atoms, and another division would give other shares.", "zero_of_the_shifts": "The blank only adds HfO₂ to HfO₂, which should shift nothing, yet its vacuum step lies 0.26 ± 0.05 V from that of the stack with no layer, for an unknown cause. So the zero of these shifts is unsure by about that much, and those from the blank were mostly more negative than the measured ones.", "threshold_shift_of_all_cells_V": {"mean": -1.394, "standard_error": 0.114, "cells": 125, "mean_from_the_stack_with_no_layer": -1.127}, "r2SCAN": {"vacuum_step_hafnia_less_silica_eV": 1.589, "slab_gap_eV": 2.689, "highest_filled_state_shares": {"O": 0.95, "Si": 0.0, "Hf": 0.05, "Rb": 0.0, "Ga": 0.0}, "lowest_empty_state_shares": {"O": 0.68, "Si": 0.27, "Hf": 0.0, "Rb": 0.04, "Ga": 0.0}, "threshold_shift_V": -3.229, "largest_force_left_eV_per_angstrom": 1.248, "dopants": {"Ga": {"effective_coordination_number": 4.38, "oxygen_bond_angstrom": 1.876, "share_of_its_oxygens_on_Si": 0.33, "share_of_its_oxygens_on_Hf": 0.67}, "Rb": {"effective_coordination_number": 5.34, "oxygen_bond_angstrom": 2.928, "share_of_its_oxygens_on_Si": 0.59, "share_of_its_oxygens_on_Hf": 0.44}}, "Si_O_Si_bridges": 46, "oxygens_on_one_Si": 5, "O_O_bonds": 0}, "HSE06_on_that_structure": {"vacuum_step_hafnia_less_silica_eV": 1.554, "slab_gap_eV": 3.637}, "structure_from_the_learned_potentials": {"cell_angstrom": [10.5, 10.5, 29.0], "elements": "O O Si O Si O Si O O O O Si O Si O O Si O O O O O O Si O O O O Si O O O Si Si Si O O Si O O Si O Si O O Si Si O O Si O Si Si O Si Si O O O O O O O O O O O Si O O Si Si O O Hf Hf O O O Hf Hf O O O O Hf Hf O Hf O Hf Hf O O O O O O O Hf Hf O O O O O O O O O Hf Hf O O O Hf Hf O O Hf O Hf O O O O Hf O Hf Hf O Hf Hf O O O O O Hf O Hf O O O O Rb O Ga O O Rb Rb O Rb Rb Rb O Ga", "tags": "00001100111011010101000000110000100001011011001110101111010001100100101011122122111212212221211121221111211112211212122221222111222112221212122111111111111111", "positions_angstrom": [[2.664, 7.051, 7.362], [5.564, 3.476, 7.833], [6.219, 0.589, 6.863], [2.446, 10.055, 8.773], [4.414, 3.982, 11.665], [6.231, 9.928, 9.846], [6.163, 3.412, 6.332], [1.375, 8.033, 5.329], [7.844, 9.23, 11.799], [6.771, 6.544, 9.987], [10.052, 8.099, 11.64], [8.824, 4.387, 7.151], [5.118, 5.468, 11.77], [6.266, 1.641, 12.235], [7.292, 1.156, 7.975], [0.722, 5.66, 11.22], [5.41, 6.345, 5.839], [4.121, 6.978, 9.767], [6.736, 7.254, 5.53], [0.379, 9.951, 10.22], [0.376, 8.959, 7.58], [8.032, 5.595, 7.83], [9.531, 3.603, 8.391], [0.558, 3.048, 8.413], [3.46, 4.846, 8.411], [6.916, 9.828, 6.128], [5.482, 8.077, 11.696], [6.759, 1.834, 10.646], [0.179, 8.973, 5.982], [4.008, 6.889, 5.145], [3.392, 2.081, 8.433], [5.607, 4.732, 5.515], [1.24, 4.111, 11.375], [7.649, 8.38, 6.321], [3.836, 6.4, 8.289], [9.908, 4.815, 6.01], [5.872, 1.86, 5.866], [9.471, 9.767, 11.224], [5.21, 6.528, 7.438], [1.31, 7.674, 9.64], [0.087, 3.395, 14.223], [7.77, 8.082, 7.931], [5.358, 6.757, 10.773], [9.332, 6.649, 9.682], [9.162, 8.438, 5.683], [3.307, 0.58, 7.811], [7.948, 6.794, 8.869], [9.914, 0.148, 12.488], [0.319, 3.394, 12.473], [0.934, 4.253, 5.904], [2.806, 4.102, 11.876], [4.21, 3.451, 8.697], [7.273, 0.68, 9.555], [5.163, 2.86, 12.587], [1.098, 9.19, 9.013], [6.3, 9.465, 11.412], [0.987, 2.714, 5.283], [4.683, 3.437, 10.206], [1.383, 4.032, 7.434], [1.86, 5.415, 5.271], [4.829, 0.07, 7.559], [1.08, 3.253, 9.965], [8.719, 0.227, 10.021], [2.594, 0.757, 6.356], [7.766, 3.491, 6.351], [10.085, 1.92, 14.602], [0.278, 0.039, 5.476], [2.464, 6.873, 5.742], [5.532, 0.161, 12.251], [0.528, 1.597, 7.664], [0.14, 7.052, 10.564], [1.073, 1.298, 6.135], [10.114, 6.964, 19.905], [8.02, 6.742, 15.736], [8.376, 4.882, 16.297], [2.434, 8.775, 23.434], [0.964, 8.778, 22.041], [7.215, 1.878, 18.165], [8.935, 8.786, 21.834], [2.436, 1.773, 23.434], [8.568, 8.88, 19.725], [7.579, 3.59, 19.947], [4.372, 0.058, 20.079], [1.289, 0.026, 23.855], [4.793, 5.354, 18.189], [2.435, 5.271, 23.432], [10.352, 3.524, 22.318], [9.709, 4.623, 17.856], [7.689, 5.277, 23.418], [3.733, 7.024, 23.804], [5.098, 7.026, 22.328], [8.48, 1.69, 19.658], [3.732, 0.024, 23.809], [1.846, 9.109, 18.637], [10.118, 10.48, 20.268], [7.496, 10.453, 19.962], [8.935, 1.776, 21.836], [1.797, 5.286, 18.177], [0.967, 5.274, 22.035], [5.096, 0.025, 22.331], [8.692, 5.252, 19.704], [9.818, 9.296, 18.088], [2.339, 3.545, 19.937], [7.359, 5.431, 18.133], [3.681, 8.779, 21.848], [4.894, 3.56, 20.191], [4.666, 8.344, 18.063], [6.754, 3.834, 16.282], [9.995, 1.736, 18.283], [6.21, 8.777, 22.035], [5.099, 3.524, 22.328], [6.175, 3.537, 18.321], [10.156, 3.656, 20.21], [6.213, 1.774, 22.042], [9.396, 4.498, 14.505], [10.354, 7.026, 22.317], [0.954, 7.19, 18.446], [8.986, 7.029, 23.786], [6.542, 0.023, 23.853], [7.688, 8.777, 23.42], [8.938, 5.278, 21.833], [3.415, 5.258, 19.674], [1.288, 3.526, 23.855], [8.984, 0.028, 23.797], [3.685, 1.772, 21.848], [2.41, 7.013, 19.912], [6.071, 6.991, 18.608], [0.13, 7.348, 16.589], [7.69, 1.774, 23.424], [10.35, 0.028, 22.321], [3.733, 3.521, 23.804], [3.592, 8.71, 19.662], [3.639, 1.925, 19.63], [6.213, 5.277, 22.034], [6.543, 3.529, 23.849], [1.291, 7.023, 23.85], [1.929, 1.471, 18.591], [8.983, 3.527, 23.789], [8.906, 8.413, 16.461], [3.684, 5.272, 21.848], [0.778, 3.368, 18.617], [0.966, 1.777, 22.039], [6.544, 7.027, 23.848], [4.526, 2.389, 17.926], [7.559, 7.044, 20.065], [2.02, 0.796, 12.209], [7.467, 8.396, 17.885], [8.934, 0.685, 13.958], [8.605, 9.771, 15.058], [7.487, 1.688, 13.235], [5.777, 0.06, 16.984], [8.434, 3.918, 11.107], [1.477, 3.835, 14.815], [3.932, 3.962, 15.744], [1.207, 6.507, 14.353], [7.886, 6.836, 13.158], [4.879, 7.024, 20.254], [0.609, 0.126, 18.689]]}, "structure_after_r2SCAN": {"cell_angstrom": [10.5, 10.5, 29.0], "elements": "O O Si O Si O Si O O O O Si O Si O O Si O O O O O O Si O O O O Si O O O Si Si Si O O Si O O Si O Si O O Si Si O O Si O Si Si O Si Si O O O O O O O O O O O Si O O Si Si O O Hf Hf O O O Hf Hf O O O O Hf Hf O Hf O Hf Hf O O O O O O O Hf Hf O O O O O O O O O Hf Hf O O O Hf Hf O O Hf O Hf O O O O Hf O Hf Hf O Hf Hf O O O O O Hf O Hf O O O O Rb O Ga O O Rb Rb O Rb Rb Rb O Ga", "tags": "00001100111011010101000000110000100001011011001110101111010001100100101011122122111212212221211121221111211112211212122221222111222112221212122111111111111111", "positions_angstrom": [[2.664, 7.051, 7.362], [5.564, 3.476, 7.833], [6.219, 0.589, 6.863], [2.446, 10.055, 8.773], [4.392, 4.041, 11.668], [6.312, 9.976, 9.862], [6.163, 3.412, 6.332], [1.375, 8.033, 5.329], [7.957, 9.257, 11.788], [6.787, 6.551, 9.982], [10.145, 8.142, 11.705], [8.824, 4.387, 7.151], [5.142, 5.518, 11.797], [6.282, 1.768, 12.164], [7.292, 1.156, 7.975], [0.728, 5.688, 11.162], [5.41, 6.345, 5.839], [4.148, 6.982, 9.764], [6.736, 7.254, 5.53], [0.262, 9.92, 10.101], [0.376, 8.959, 7.58], [8.032, 5.595, 7.83], [9.531, 3.603, 8.391], [0.558, 3.048, 8.413], [3.46, 4.846, 8.411], [6.916, 9.828, 6.128], [5.56, 8.137, 11.681], [6.636, 1.958, 10.556], [0.179, 8.973, 5.982], [4.008, 6.889, 5.145], [3.392, 2.081, 8.433], [5.607, 4.732, 5.515], [1.25, 4.152, 11.371], [7.649, 8.38, 6.321], [3.836, 6.4, 8.289], [9.908, 4.815, 6.01], [5.872, 1.86, 5.866], [9.548, 9.853, 11.264], [5.21, 6.528, 7.438], [1.342, 7.68, 9.63], [0.203, 3.679, 14.27], [7.77, 8.082, 7.931], [5.384, 6.797, 10.782], [9.342, 6.724, 9.698], [9.162, 8.438, 5.683], [3.307, 0.58, 7.811], [7.971, 6.802, 8.874], [10.089, 0.224, 12.505], [0.313, 3.597, 12.55], [0.934, 4.253, 5.904], [2.803, 4.206, 11.887], [4.21, 3.451, 8.697], [7.286, 0.788, 9.578], [5.144, 2.921, 12.592], [1.113, 9.178, 8.998], [6.405, 9.524, 11.425], [0.987, 2.714, 5.283], [4.654, 3.506, 10.209], [1.383, 4.032, 7.434], [1.86, 5.415, 5.271], [4.829, 0.07, 7.559], [1.061, 3.283, 9.972], [8.725, 0.493, 10.186], [2.594, 0.757, 6.356], [7.766, 3.491, 6.351], [10.1, 2.228, 14.64], [0.278, 0.039, 5.476], [2.464, 6.873, 5.742], [5.718, 0.227, 12.324], [0.528, 1.597, 7.664], [0.166, 7.107, 10.592], [1.073, 1.298, 6.135], [10.554, 8.318, 19.786], [9.134, 7.432, 15.68], [8.73, 5.57, 16.35], [2.853, 10.147, 23.321], [1.383, 10.15, 21.927], [8.108, 3.812, 17.707], [9.354, 10.158, 21.72], [2.855, 3.145, 23.32], [9.054, 10.205, 19.562], [7.959, 4.938, 19.911], [4.873, 1.431, 20.042], [1.708, 1.398, 23.741], [5.203, 6.702, 18.113], [2.854, 6.643, 23.318], [10.771, 4.896, 22.205], [10.192, 5.895, 17.823], [8.108, 6.649, 23.305], [4.152, 8.396, 23.69], [5.517, 8.398, 22.215], [9.015, 3.155, 19.463], [4.151, 1.396, 23.696], [2.414, 10.57, 18.505], [10.573, 11.817, 20.133], [8.042, 11.906, 19.423], [9.354, 3.148, 21.723], [2.23, 6.636, 18.108], [1.386, 6.646, 21.922], [5.515, 1.397, 22.217], [9.127, 6.59, 19.608], [10.425, 10.378, 18.01], [2.788, 4.902, 19.873], [7.792, 6.7, 18.039], [4.1, 10.151, 21.735], [5.298, 4.947, 20.084], [5.282, 9.8, 17.97], [6.794, 5.331, 16.09], [10.554, 3.012, 18.121], [6.63, 10.149, 21.921], [5.518, 4.897, 22.214], [6.508, 4.984, 18.29], [10.549, 4.896, 20.098], [6.632, 3.146, 21.928], [9.629, 4.861, 14.641], [10.773, 8.398, 22.203], [1.441, 8.669, 18.333], [9.405, 8.401, 23.673], [6.961, 1.396, 23.739], [8.107, 10.149, 23.306], [9.358, 6.65, 21.72], [3.804, 6.647, 19.59], [1.707, 4.898, 23.741], [9.403, 1.4, 23.683], [4.104, 3.144, 21.734], [2.877, 8.461, 19.747], [6.544, 8.308, 18.501], [1.038, 8.876, 16.328], [8.109, 3.146, 23.31], [10.769, 1.4, 22.208], [4.152, 4.893, 23.69], [4.145, 10.111, 19.547], [4.108, 3.264, 19.561], [6.632, 6.649, 21.92], [6.962, 4.901, 23.736], [1.71, 8.395, 23.736], [2.45, 2.847, 18.475], [9.402, 4.899, 23.676], [9.491, 9.272, 16.318], [4.104, 6.644, 21.734], [1.274, 4.725, 18.538], [1.386, 3.149, 21.926], [6.963, 8.4, 23.734], [5.141, 3.557, 17.9], [7.992, 8.392, 19.97], [2.142, 1.007, 15.188], [8.065, 9.503, 17.721], [9.049, 1.04, 13.727], [8.606, 10.336, 15.001], [7.571, 2.005, 13.076], [6.808, 1.485, 16.816], [8.434, 4.06, 11.051], [1.648, 3.958, 14.857], [4.154, 5.062, 15.708], [1.017, 6.858, 14.531], [7.739, 7.057, 13.472], [5.322, 8.387, 20.133], [1.114, 1.466, 18.601]]}, "run_times": ["melt and quench of 2 cells with the learned potential PET-MAD, 64 runs (158 atoms): 2,617 to 5,335 s each on 4 vCPUs (AMD EPYC, Intel Xeon).", "r²SCAN relaxation, 125 runs (158 atoms): 124 to 1,173 s each on 16 vCPUs (AMD EPYC, Intel Xeon).", "HSE06 single point, 4 runs (158 atoms): 615 to 832 s each on 16 vCPUs (Intel Xeon)."]}